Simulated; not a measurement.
{"formula": "Ti6Fe5Co", "space_group": "Cmmm", "property": "relaxed structure and formation energy", "method": {"name": "r²SCAN", "program": "dft", "known_error": "On magnetic metals in our tests, it missed measured formation enthalpies by 0.08 eV per atom and volumes by 2% on average. Its competing phases and elements may have used any of our builds. Put on one zero, their energies agreed within 0.13 meV per atom in nine of ten, but about one magnetic run in fifty ended in another state."}, "notes": ["A learned potential took the relaxation's first steps, and DFT finished it. No distortion of lower symmetry was looked for, except any that an order of spins or orbitals brings, so the crystal may be unstable against one.", "The hull is built from a list of measured and predicted phases of these elements, in the same method. Most of those were relaxed by a learned potential and then loosely by DFT, which in a few left the potential's cell as it was.", "In our tests the cohesive energies of 22 transition metals missed by 0.4 eV per atom on average, and a compound carries its elements' errors in proportion.", "The states at the Fermi level are averaged over about 0.1 eV.", "A label such as Ti1 counts that element's sites, in the structure's order.", "The formation energy is relative to ω-Ti (lower in r²SCAN than its usual form), ferromagnetic bcc Fe and ferromagnetic fcc Co (lower in r²SCAN than its usual form).", "Our list of phases has no other structure of this formula, so none was compared.", "r²SCAN puts the magnetic metals Cr, Fe and Co too low in energy beside many of their compounds, so one that has been made can seem unstable, most of all where that element is among its competing phases. In our tests, the formation energies of CoSb, Co₂P, Zr₂Co, HfCo₂, FeGe, FeSi and Cr₃Si lay about 0.1 to 0.2 eV per atom above measured ones, but those of Pt's alloys with Cr or Fe (CrPt₃, FePt, FePt₃ and Fe₃Pt) lay about as far below.", "r²SCAN can give a metal moments that are too large, or that the real one lacks, and can choose the wrong order."], "values": {"formation_energy_eV_per_atom": -0.251, "energy_above_hull_meV_per_atom": 9, "cohesive_energy_eV_per_atom": 4.93, "band_gap_eV": 0.0, "states_at_fermi_level_per_eV_per_atom": 0.37, "unenhanced_sommerfeld_coefficient_mJ_per_K2_per_mol_of_atoms": 0.87, "density_g_per_cm3": 6.72, "volume_Å3_per_atom": 12.89, "magnetic_order": "ferrimagnetic", "kind_of_order_is_decided_in_this_method": true, "net_moment_μB_per_formula_unit": 1.06, "dimensions_of_bonding": 3, "is_polar": false, "nearest_neighbours_Å": {"Ti–Fe": 2.55, "Ti–Co": 2.56}, "neighbours": {"Ti1": "6 Fe (4 at 2.55 and 2 at 2.56 Å), 2 Co at 2.56 Å and 6 Ti (1 at 2.93, 4 at 2.96 and 1 at 2.97 Å)", "Ti2": "7 Fe (2 at 2.55, 4 at 2.56 and 1 at 2.57 Å), 1 Co at 2.57 Å and 6 Ti (2 at 2.94, 2 at 2.95 and 2 at 2.96 Å)", "Fe1": "8 Ti (4 at 2.55 and 4 at 2.57 Å), 2 Co at 2.95 Å and 4 Fe at 2.96 Å", "Fe2": "8 Ti (4 at 2.55 and 4 at 2.56 Å) and 6 Fe (4 at 2.95 and 2 at 2.96 Å)", "Fe3": "8 Ti (2 at 2.55 and 6 at 2.56 Å), 4 Fe (2 at 2.95 and 2 at 2.96 Å) and 2 Co at 2.95 Å", "Co": "8 Ti (4 at 2.56 and 4 at 2.57 Å) and 6 Fe at 2.95 Å"}, "lowest_mixture_of_other_formulas": [{"formula": "TiFe", "space_group": "Pm-3m", "share_of_atoms": 0.667, "formation_energy_eV_per_atom": -0.228, "structure_is_from": "the Materials Project"}, {"formula": "Ti2FeCo", "space_group": "Fm-3m", "share_of_atoms": 0.333, "formation_energy_eV_per_atom": -0.324, "structure_is_from": "the Materials Project"}], "energy_above_that_mixture_meV_per_atom": 9}, "structure": {"cell": {"a": 4.181, "b": 12.543, "c": 5.897}, "sites": [["Ti", "4k", 0, 0, 0.2486], ["Ti", "8n", 0, 0.3326, 0.2499], ["Fe", "2b", 0.5, 0, 0], ["Fe", "4i", 0, 0.1667, 0], ["Fe", "4j", 0, 0.1663, 0.5], ["Co", "2c", 0.5, 0, 0.5]], "relaxed_in": "r²SCAN", "before_relaxation": {"source": "a calculated one from the Alexandria database", "space_group": "Cmmm", "cell": {"a": 4.19, "b": 12.555, "c": 5.895}, "sites": [["Ti", "4k", 0, 0, 0.2487], ["Ti", "8n", 0, 0.3326, 0.2499], ["Fe", "2b", 0.5, 0, 0], ["Fe", "4i", 0, 0.1667, 0], ["Fe", "4j", 0, 0.1665, 0.5], ["Co", "2c", 0.5, 0, 0.5]]}}, "notes_on_the_results": {"notes": ["The relaxed crystal is itself among the listed phases, one from Alexandria."]}, "run_times": {"relaxation_and_ground_state": ["The learned potential PET-OMat, first guess at the structure, which DFT may not use (12 atoms): 9 s on 4 vCPUs (AMD EPYC).", "r²SCAN single point, 2 runs (12 atoms): 20 s (320 k-points, light settings) and 30 s (72 k-points, spin-polarised) on 4 vCPUs (AMD EPYC).", "r²SCAN single point, 45 runs (spin-polarised): from 13 s (12 atoms, 270 k-points, light settings) to 92 s (24 atoms, 192 k-points, light settings) on 16 vCPUs (AMD EPYC), summing to 29 min.", "r²SCAN relaxation, 4 runs (spin-polarised): from 34 s (12 atoms, 270 k-points, 7 steps) to 79 s (24 atoms, 288 k-points, 4 steps) on 16 vCPUs (AMD EPYC), summing to 3.5 min.", "r²SCAN single point, 3 runs (spin-polarised, light settings): from 26 s (12 atoms, 270 k-points) to 4.0 min (24 atoms, 160 k-points) on 16 vCPUs (AMD EPYC), summing to 7.5 min.", "r²SCAN single point with band energies (12 atoms, 576 k-points, bands at 244 k-points, spin-polarised): 45 s on 16 vCPUs (AMD EPYC).", "Together these used 11 vCPU-hours."]}}